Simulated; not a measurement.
{"formula": "La3PS6", "space_group": "Cmc2_1", "property": "effective masses", "method": {"name": "r²SCAN+rVV10 without spin–orbit coupling or phonons, as the bare bands' conductivity masses, averaged over each edge's carriers at 300 K", "program": "The DFT code and BoltzTraP2 26.3.1", "known_error": "In our tests against HSE06 with spin–orbit coupling, r²SCAN's mean masses were 8% off for the electrons of 12 semiconductors and 13% off for the holes of nine, which were mostly too light."}, "notes": ["A carrier's mass is the harmonic mean over directions.", "The distance to the next band is the least at one k-point, among the states within 0.1 eV of the edge.", "Coordinates of k are in the reciprocal axes of the conventional cell.", "The remaining notes are on the crystal's structure and ground state.", "The gap in r²SCAN+rVV10 is typically 20 to 30% too narrow, by our tests."], "caution": "Some of these results are doubtful; see the notes after them.", "structure": {"cell": {"a": 10.975, "b": 13.495, "c": 7.263}, "sites": [["La", "4a", 0, 0.1037, 0], ["La", "8b", 0.1888, 0.3972, 0.0626], ["P", "4a", 0, 0.3225, 0.6488], ["S", "4a", 0, 0.281, 0.2038], ["S", "4a", 0, 0.4664, 0.7911], ["S", "8b", 0.153, 0.2478, 0.7661], ["S", "8b", 0.1618, 0.0193, 0.2818]], "relaxed_in": "r²SCAN+rVV10", "starting_structure": "a calculated one from the Alexandria database"}, "values": {"electron_mass_mₑ": 2.6, "electron_masses_by_direction_mₑ": {"along a": 2.1, "along c": 2.3, "along b": 4.0}, "electron_density_of_states_mass_mₑ": 4.5, "effective_density_of_conduction_states_at_300_K_per_cm3": 2.4e+20, "conduction_bottom_at": "near k = (0, 1, 0.25)", "distance_to_the_next_conduction_band_eV": 0.0, "hole_mass_mₑ": 1.8, "hole_masses_by_direction_mₑ": {"along c": 0.76, "along a": 3.2, "along b": 12}, "hole_density_of_states_mass_mₑ": 3.9, "effective_density_of_valence_states_at_300_K_per_cm3": 2e+20, "valence_top_at": "near k = (0, 0, 0.32)", "distance_to_the_next_valence_band_eV": 0.0}, "ground_state": {"method": "r²SCAN+rVV10", "program": "dft", "energy_above_hull_meV_per_atom": 111, "magnetic_order": "none"}, "notes_on_the_results": {"notes": ["A check of the slopes at some points suggests that the interpolation makes the holes about 8% too light."]}, "run_times": {"this_property": ["r²SCAN+rVV10 single point with band energies, 6 runs (20 atoms, 24 k-points): from 16 s (bands at 24 k-points) to 1.7 min (bands at 320 k-points) on 16 vCPUs (AMD EPYC), summing to 5.7 min.", "r²SCAN+rVV10 single point with band energies (20 atoms, 24 k-points, bands at 2 k-points): 18 s on 4 vCPUs (AMD EPYC).", "BoltzTraP2, band interpolation and Boltzmann transport (20 atoms, 6 bands, 639 irreducible k-points): 9 s on 4 vCPUs (AMD EPYC).", "Together these used 93 vCPU-minutes."]}}